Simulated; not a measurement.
{"formula": "Cu4PtO5", "space_group": "P2/m", "property": "orbital make-up of the electronic states", "method": {"name": "r²SCAN+U (U = 3 eV on Cu), with Löwdin's projections of the states", "program": "our DFT code", "known_error": "In our tests on eleven compounds of Cr to Ni, VASP's U, which acts on other orbitals than our DFT code's, gave the d states 1 to 9 points more of the valence edge, in one made the lowest empty state another band's, and moved the d states' centre up by up to 0.4 eV and the anion's p down by up to 0.6 in the five where those were compared, while another choice of orbitals often changes a share by 10 to 60% of itself."}, "notes": ["Our DFT code projects the states on free atoms' orbitals, made orthogonal by Löwdin's method, and our own script averages over energy, so counts and shares are approximate.", "A shell's centre is the mean energy of the middle 80% of its filled states, over all its element's atoms, and its marks are the means around their 10% and 90% points. Its count includes its share of the bonds, so a formally empty shell has one too.", "What a shell has below the lowest energy that is counted, as in the 2s bands of N, O and F, is left out, so its count can be short.", "Energies are from the valence-band top, and states are counted down to −12 eV. A shell may have gaps between its marks, so its centre is a mean and needn't be a level. Weight in a distant band can pull a mark far out, and the centre too.", "The U lowers the filled states of the shell that it acts on and raises the empty ones, so these figures depend on its size.", "The shares of the highest filled and the lowest empty state are means over any states that are degenerate with them. Those within 0.3 eV can differ, since a flatter band nearby can outweigh that state.", "The rest of the states lies in shells that aren't named, such as most elements' outer s, or in no orbital, as between the atoms. Most metals' empty p shells aren't projected on, so their neighbours' counts and shares take in part of that weight.", "These states are calculated without spin–orbit coupling, which would split Pt 5d.", "The remaining notes are on the crystal's structure and ground state.", "In our tests on ten oxides and oxychlorides of divalent Cu, the gap in r²SCAN with a U missed measured ones by 0.4 eV on average, and was from 1.0 too narrow to 0.4 too wide.", "r²SCAN+U can choose the wrong magnetic order, or give one to a crystal that really has none.", "Where Cu is beyond divalent, the gap and the moments can be false: r²SCAN with a U gave both to LaCuO₃, whose films are paramagnetic metals (Wang et al., arXiv:2504.07369, 2025)."], "caution": "The crystal's structure or ground state is in some doubt; see the notes after the results.", "structure": {"cell": {"a": 4.232, "b": 5.186, "c": 10.436, "beta": 100.76}, "sites": [["Cu", "1a", 0, 0, 0], ["Cu", "1e", 0.5, 0.5, 0], ["Cu", "2m", 0.1968, 0, 0.3949], ["Cu", "2m", 0.4098, 0, 0.8089], ["Cu", "2n", 0.0696, 0.5, 0.1993], ["Pt", "2n", 0.3091, 0.5, 0.6064], ["O", "2k", 0, 0.245, 0.5], ["O", "4o", 0.2068, 0.2492, 0.9047], ["O", "4o", 0.385, 0.2476, 0.2898]], "relaxed_in": "r²SCAN+U (U = 3 eV on Cu)", "starting_structure": "a calculated one from the Materials Project"}, "values": {"filled_shells": {"Cu 3d": {"electrons_per_atom": 9.3, "centre_eV": -4.55, "lower_mark_eV": -6.8, "upper_mark_eV": -2.8}, "Pt 5d": {"electrons_per_atom": 8.3, "centre_eV": -2.68, "lower_mark_eV": -6.9, "upper_mark_eV": -0.7}, "O 2p": {"electrons_per_atom": 5.1, "centre_eV": -4.76, "lower_mark_eV": -7.4, "upper_mark_eV": -1.6}}, "shares_within_0.3_eV_of_the_valence_band_top_percent": {"Pt 5d": 42, "O 2p": 31, "Cu 3d": 12, "the rest": 15}, "shares_within_0.3_eV_of_the_conduction_band_bottom_percent": {"Cu 3d": 59, "O 2p": 26, "Pt 5d": 6, "the rest": 8}, "shares_of_the_highest_filled_state_percent": {"Pt 5d": 40, "O 2p": 34, "Cu 3d": 12, "the rest": 14}, "shares_of_the_lowest_empty_state_percent": {"Cu 3d": 62, "O 2p": 16, "Pt 5d": 5, "the rest": 17}}, "ground_state": {"method": "r²SCAN+U", "program": "our DFT code", "energy_above_hull_meV_per_atom": 15, "magnetic_order": "ferrimagnetic"}, "notes_on_the_results": {"notes": ["The remaining notes are on the crystal's structure and ground state.", "Its opposed Cu moments are equal, as in an antiferromagnet, and it counts as ferrimagnetic only because no symmetry relates their sites.", "In its magnetic order, a distortion shifts atoms by up to 0.01 Å, which is averaged out in the structure that is given.", "The electrons with a U may settle in several states, and this is the lowest that a search found in this cell."]}, "run_times": {"this_property": ["Our DFT code, r²SCAN+U single point with density of states (20 atoms, 126 k-points, 858-point k-mesh for the density of states, spin-polarised): 3.9 min on 16 vCPUs (AMD EPYC)."]}}